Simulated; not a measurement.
{"formula": "C35H27N3O2", "space_group": "C2", "property": "relaxed structure and formation energy", "method": {"name": "r²SCAN+rVV10", "program": "dft", "known_error": "On molecular and organic crystals with hydrogen in our tests, none with a Hubbard U, it put 14 formation energies 0.1 eV per atom below their measured enthalpies, and made volumes 5% too small, on average. Its competing phases and elements may have used any of our builds. Put on one zero, their energies agreed within 0.13 meV per atom in nine of ten, but about one magnetic run in fifty ended in another state."}, "notes": ["The hull is built from a list of measured and predicted phases of these elements, in the same method. Most of those were relaxed by a learned potential and then loosely by DFT, which in a few left the potential's cell as it was.", "The formation energy leaves out zero-point energy, which matters with so much hydrogen.", "The cohesive energy is relative to free atoms, and not to free molecules.", "An organic compound can lie far above the hull and still keep, since its bonds change only over high barriers.", "The groups are judged by their atoms' distances, and leave out bonds to metals.", "A label such as C1 counts that element's sites, in the structure's order.", "The formation energy is relative to graphite, H₂ molecules, O₂ molecules and N₂ molecules.", "Our list of phases has no other structure of this formula, so none was compared.", "In a crystal of molecules, the gap in r²SCAN+rVV10 was typically 35 to 45% narrower than by G₀W₀ in our tests."], "structure": {"cell": {"a": 19.157, "b": 6.472, "c": 13.752, "beta": 130.62}, "sites": [["C", "2a", 0, 0, 0], ["C", "4c", 0.0041, 0.6743, 0.921], ["C", "4c", 0.0059, 0.8902, 0.919], ["C", "4c", -0.0034, 0.5553, 0.1708], ["C", "4c", 0.0057, 0.3172, 0.2931], ["C", "4c", 0.016, 0.5359, 0.3491], ["C", "4c", 0.0767, 0.0404, 0.6867], ["C", "4c", 0.0808, 0.2076, 0.754], ["C", "4c", 0.1129, 0.5858, 0.4685], ["C", "4c", 0.1584, 0.4536, 0.5741], ["C", "4c", 0.157, 0.9458, 0.7272], ["C", "4c", 0.1588, 0.7588, 0.4742], ["C", "4c", 0.1664, 0.2792, 0.8624], ["C", "4c", 0.2053, 0.1649, 0.3122], ["C", "4c", 0.2491, 0.4925, 0.6828], ["C", "4c", 0.2422, 0.0184, 0.8352], ["C", "4c", 0.2466, 0.1857, 0.9028], ["C", "4c", 0.2492, 0.7982, 0.5836], ["H", "2a", 0, 0.1679, 0], ["H", "4c", 0.0111, 0.9702, 0.8549], ["H", "4c", 0.01, -0.0169, 0.6028], ["H", "4c", 0.0333, 0.5594, 0.6366], ["H", "4c", 0.0653, 0.2214, 0.365], ["H", "4c", 0.1239, 0.3177, 0.5717], ["H", "4c", 0.1245, 0.8611, 0.3925], ["H", "4c", 0.1534, 0.815, 0.6749], ["H", "4c", 0.1346, 0.1969, 0.2282], ["H", "4c", 0.1706, 0.4086, 0.916], ["H", "4c", 0.1876, 0.7448, 0.0127], ["H", "4c", 0.1952, 0.4442, 0.1333], ["H", "4c", 0.2162, 0.4339, 0.4132], ["H", "4c", 0.2162, 0.8877, 0.2364], ["O", "4c", 0.0108, 0.6712, 0.7537], ["N", "2a", 0, 0.5665, 0], ["N", "4c", 0.006, 0.3606, 0.1885]], "relaxed_in": "r²SCAN+rVV10", "before_relaxation": {"source": "a measured one from the Crystallography Open Database", "space_group": "C2", "cell": {"a": 19.035, "b": 6.591, "c": 14.3, "beta": 129.45}, "sites": [["C", "2a", 0, 0, 0], ["C", "4c", 0.0005, 0.682, 0.9207], ["C", "4c", 0.0011, 0.8931, 0.9183], ["C", "4c", 0.0017, 0.5643, 0.1694], ["C", "4c", 0.0071, 0.3278, 0.283], ["C", "4c", 0.0157, 0.5419, 0.3365], ["C", "4c", 0.0737, 0.0629, 0.691], ["C", "4c", 0.0781, 0.2171, 0.7603], ["C", "4c", 0.108, 0.5868, 0.4566], ["C", "4c", 0.1423, 0.46, 0.5543], ["C", "4c", 0.1519, 0.9686, 0.7262], ["C", "4c", 0.16, 0.7489, 0.472], ["C", "4c", 0.1617, 0.2714, 0.8654], ["C", "4c", 0.2209, 0.1545, 0.323], ["C", "4c", 0.2283, 0.4927, 0.6638], ["C", "4c", 0.2346, 0.0258, 0.8301], ["C", "4c", 0.2399, 0.175, 0.8995], ["C", "4c", 0.245, 0.7811, 0.5823], ["H", "2a", 0, 0.1411, 0], ["H", "4c", 0.0023, 0.961, 0.8623], ["H", "4c", 0.0175, 0.0226, 0.62], ["H", "4c", 0.0314, 0.5574, 0.6553], ["H", "4c", 0.0604, 0.2458, 0.3445], ["H", "4c", 0.1074, 0.3521, 0.5463], ["H", "4c", 0.1378, 0.8371, 0.4079], ["H", "4c", 0.1481, 0.8655, 0.6788], ["H", "4c", 0.1633, 0.1774, 0.2494], ["H", "4c", 0.1661, 0.3729, 0.9141], ["H", "4c", 0.2036, 0.7135, 0.0294], ["H", "4c", 0.2128, 0.4625, 0.1468], ["H", "4c", 0.2206, 0.3915, 0.4084], ["H", "4c", 0.2485, 0.9047, 0.2716], ["O", "4c", 0.0029, 0.6778, 0.7557], ["N", "2a", 0, 0.5748, 0], ["N", "4c", 0.0087, 0.373, 0.183]]}}, "values": {"formation_energy_eV_per_atom": -0.022, "energy_above_hull_meV_per_atom": 208, "cohesive_energy_eV_per_atom": 5.29, "band_gap_eV": 3.39, "gap_is_direct": true, "least_direct_gap_eV": 3.39, "density_g_per_cm3": 1.34, "volume_Å3_per_atom": 9.66, "magnetic_order": "none", "covalent_groups_of_non_metals_per_formula_unit": {"C35H27N3O2": 1}, "dimensions_of_bonding": 0, "is_polar": true, "nearest_neighbours_Å": {"C–H": 1.08, "C–N": 1.27, "C–O": 1.36, "C–C": 1.39}, "neighbours": {"C1, C3, C7, C10, C11, C12, C13, C14, C15, C16, C17 and C18": "1 H at 1.08 to 1.09 Å and 2 C at 1.39 to 1.40 Å (C–C–C 118 to 120°)", "C2": "1 N at 1.33 Å and 2 C at 1.40 and 1.47 Å", "C4": "1 N at 1.27 Å, 1 O at 1.36 Å and 1 C at 1.47 Å", "C5": "1 H at 1.09 Å, 1 N at 1.47 Å and 2 C at 1.51 and 1.56 Å", "C6": "1 H at 1.09 Å, 1 O at 1.44 Å and 2 C at 1.51 and 1.56 Å", "C8 and C9": "3 C at 1.39 to 1.51 Å", "H1, H2, H3, H4, H5, H6, H7, H8, H9, H10, H11, H12, H13 and H14": "1 C at 1.08 to 1.09 Å", "O": "2 C at 1.36 and 1.44 Å (105° apart)", "N1": "2 C at 1.33 Å (117° apart)", "N2": "2 C at 1.27 and 1.47 Å (107° apart)"}, "lowest_mixture_of_other_formulas": [{"formula": "C", "share_of_atoms": 0.47}, {"formula": "CH4", "space_group": "I-43m", "share_of_atoms": 0.261, "formation_energy_eV_per_atom": -0.258, "structure_is_from": "the Materials Project"}, {"formula": "NH3·H2O", "space_group": "Pbca", "share_of_atoms": 0.209, "formation_energy_eV_per_atom": -0.675}, {"formula": "NH3", "space_group": "P2_13", "share_of_atoms": 0.06, "formation_energy_eV_per_atom": -0.365, "structure_is_from": "the Materials Project"}], "energy_above_that_mixture_meV_per_atom": 208}, "measured": ["Measured at an unlisted temperature: a = 19.035 Å, b = 6.591 Å, c = 14.300 Å and β = 129.45° (Lin et al., Acta Crystallographica E, 2011; COD 2230236). The relaxed volume is 6.6% smaller. In the measured cell, the relaxed fractional coordinates put the farthest atom 0.50 Å from its measured place."], "notes_on_the_results": {"notes": ["DFT reaches this structure both by itself and after a learned potential has taken the relaxation's first steps. No distortion of lower symmetry was looked for, except any that an order of spins or orbitals brings, so the crystal may be unstable against one.", "Its volume ends 7% smaller than in the measured structure from which it began. The calculation leaves out thermal and zero-point expansion.", "The strongest bonds, judged by their lengths, form separate C₃₅H₂₇O₂N₃ groups, and the shortest contact between those is H–N at 2.40 Å. Between atoms other than H it is C–O at 3.11 Å.", "No moments survive from a start with parallel spins.", "The band gap is direct, at Γ. The conduction bands are as low at the zone-boundary point k = (0, 0, 0.5), to within 0.01 eV. Here k is in the reciprocal axes of the conventional cell."]}, "run_times": {"relaxation_and_ground_state": ["The learned potential PET-MAD, first guess at the structure, which DFT may not use (67 atoms): 42 s on 4 vCPUs (AMD EPYC).", "r²SCAN+rVV10 single point, 2 runs (67 atoms, 24 k-points, spin-polarised): 22 to 27 s each on 16 vCPUs.", "r²SCAN+rVV10 relaxation, 4 runs (67 atoms): from 16 s (24 k-points, 2 steps) to 49 s (24 k-points, 13 steps) on 16 vCPUs (AMD EPYC), summing to 2.2 min.", "r²SCAN+rVV10 single point with band energies, 2 runs (67 atoms, 24 k-points): 21 s (bands at 20 k-points) and 41 s (bands at 60 k-points) on 16 vCPUs (AMD EPYC).", "Together these used 67 vCPU-minutes."]}}